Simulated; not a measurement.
{"fragment": "Al(iPr-amd)", "formula": "AlC8H17N2", "abbreviations": {"iPr-amd": "N,N'-diisopropylacetamidinate, C8H17N2"}, "face": "Co(0001)", "about": "Part of a network of reactions for the thermal atomic layer deposition of Co on itself. The slab was cut from the crystal at rev-vdW-DF2's lattice (a = 2.478, c = 4.003 Å), and is 6.0 Å thick, with its lowest 50% of atoms held. It's a magnet in rev-vdW-DF2, with up to 1.7 μB on an atom, and the learned potentials that proposed its structures take no spin. In rev-vdW-DF2's tests of this slab with Cl, CO and an adatom, a finer k-mesh than the energies' moved an energy of adsorption by up to 0.02 eV (1.2%), a wider cell (where the site was the same) by 0.01 eV (0.7%), and more held layers by 0.02 eV (0.9%), where the percentages are of those energies' mean size. r²SCAN+rVV10 makes the clean slab a stronger magnet than rev-vdW-DF2 does (1.80 μB an atom against 1.67), and can stand apart on it: counted from CH₄ and H₂, it puts a C atom 0.67 eV higher, against at most 0.13 on the pure metals without spin.", "method": "Plane-wave PAW DFT. rev-vdW-DF2 made the structures and vibrations, from starts that learned potentials proposed, and r²SCAN+rVV10, optB88-vdW and RPBE are single points on those structures. optB88-vdW is close kin to rev-vdW-DF2, so their agreement shows little, and RPBE has no dispersion, so it binds large fragments too weakly. A star marks what is adsorbed. Each fragment is alone in its cell on a clean face, where a film that grows is crowded and rough. Energies are electronic, with no zero-point energy unless they say so. The slab is Co100, with its lowest 50 atoms held, in a cell of 1.33 nm² by 25 Å, with a dipole correction. Its k-mesh is 2×2 shifted for structures and 2×2 shifted for energies, which are extrapolated from a Gaussian smearing of 0.2 eV. Each energy had a search for lower electronic states. rev-vdW-DF2's also tested for a magnet, and the other methods have spin only where it found one. Free molecules and solids were relaxed in rev-vdW-DF2 too, in cells and meshes of their own, and each method has one cutoff for them and the slab. Atoms count as bonded within 1.22 times the sum of their covalent radii plus 0.1 Å, and hollows of different stacking aren't told apart. Wavenumbers are with the slab held still, so by the reduced mass the stretch of a bond to one of its atoms is too low, by up to about half where that atom is much the lighter.", "search": "The learned potential PET-MAD relaxed 112 starts, which were made by docking it at random sites. It then tried 96 changes to the lowest. Another learned potential relaxed 144 more starts. DFT relaxed 4 of the proposed structures.", "known_errors": ["Against 9 binding energies of H, O and small molecules on Ru, Rh and Ir, derived from measurements, the mean absolute error was 0.33 eV (29% of the mean size) in rev-vdW-DF2, 0.49 (43%) in r²SCAN+rVV10, 0.33 (29%) in optB88-vdW and 0.29 (25%) in RPBE. In rev-vdW-DF2, all of them were too strong. RPBE's error is mostly that of NH₃ and two alkanes, which it binds too weakly or not at all. In rev-vdW-DF2, 7 differences between them of over 0.2 eV (0.61 on average) were 25% off, and 100% had the right sign. So rev-vdW-DF2 missed our pass mark (0.2 eV and 25%, with differences under 50% off and 85% right in sign). Trends between faces are barely tested. No measured case had a halogen, a precursor or a large ligand, or was on Mo or a compound.", "In all 26 whole reactions that were checked against tabulated enthalpies (of metal halides, carbonyls and RuO₄), all four methods put the way from the gaseous precursor to the film too far uphill, by a mean 1.6 to 1.9 eV a molecule (47% to 57% of the mean size). Their spread doesn't show this error, and how it's shared among the steps is unknown.", "A random 75 early fragments were searched again, about three times as hard and from another seed. In rev-vdW-DF2 that found a state over 0.1 eV lower (3% of a mean formation energy) in 6 of them, by at most 0.8 eV. The larger ones among them had had about 50 to 65 starts on PET-MAD, where later ones have 112."], "first_starts_that_became_something_else_on_PET-MAD": {"Al(CH3CH(CH3)NC(CH2)NCH(CH3)CH3)* + H*": 5}, "formation_energy_eV": {"reaction": "Al(solid) + 8 CH4(g) + 2 NH3(g) → Al(iPr-amd)* + 10.5 H2(g)", "rev-vdW-DF2": 3.95, "r²SCAN+rVV10": 4.85, "optB88-vdW": 3.62, "RPBE": 6.83, "range": "3.21 eV, 67% of their mean size (1.23 eV without RPBE)", "signs": "agree"}, "in_rev-vdW-DF2": {"bonded": "Al to 3 Co", "bonds_to_the_slab_Å": {"Al1–Co(s)": [2.38, 2.5, 2.53]}, "own_bonds_Å": {"Al1–C6": 2.35, "C2–C6": 1.5, "Al1–N7": 1.92, "C6–N7": 1.35, "N7–C8": 1.46, "C8–C10": 1.53, "C8–C14": 1.53, "Al1–N18": 1.93, "C6–N18": 1.34, "N18–C19": 1.46, "C19–C21": 1.53, "C19–C25": 1.53}, "bader_charge_e": 0.99, "bader_charges_e": {"Al1": 1.86, "C2": 0.02, "C6": 0.97, "N7": -1.36, "C8": 0.39, "C10": 0.02, "C14": 0.02, "N18": -1.37, "C19": 0.38, "C21": 0.02, "C25": 0.02}, "work_function_eV": {"clean": 5.22, "with_it": 3.85}, "d_band_centre_of_the_bonded_atoms_when_clean_eV": -1.39, "moment_of_the_cell_μB": {"clean": 165.6, "with_it": 164.47}, "largest_move_of_a_slab_atom_Å": 0.03, "wavenumbers_cm-1": "40 50 51 62 67 71 73 87 99 101 138 181 182 209 230 231 235 262 272 287 375 401 414 431 467 504 544 565 667 787 822 864 897 901 910 923 925 1003 1010 1072 1108 1118 1122 1148 1157 1240 1293 1300 1324 1334 1345 1347 1348 1366 1368 1404 1424 1424 1428 1430 1438 1439 1444 1447 1449 1454 1495 2792 2896 2914 2925 2935 2939 2960 2985 2993 3001 3003 3005 3007 3011 3012 3016 3087", "poses_and_their_eV_above_it_on_the_structures_mesh": [["Al to 3 Co", 0.0], ["Al to 3 Co", 0.02]], "structure_Å": "Al1 0.00 0.00 1.99; C2 -0.86 -0.01 5.73; H3 -1.47 0.84 6.03; H4 -1.41 -0.94 5.94; H5 0.05 -0.02 6.35; C6 -0.49 0.06 4.28; N7 0.40 -0.76 3.70; C8 1.04 -1.91 4.34; H9 1.08 -1.73 5.43; C10 2.47 -2.04 3.82; H11 2.98 -2.89 4.30; H12 2.47 -2.22 2.73; H13 3.05 -1.12 4.01; C14 0.24 -3.19 4.08; H15 -0.80 -3.10 4.45; H16 0.19 -3.40 3.00; H17 0.71 -4.05 4.58; N18 -0.99 0.90 3.37; C19 -1.97 1.97 3.51; H20 -2.09 2.34 2.46; C21 -1.45 3.16 4.32; H22 -0.48 3.49 3.93; H23 -2.16 4.00 4.24; H24 -1.33 2.91 5.39; C25 -3.35 1.48 3.94; H26 -3.37 1.15 4.99; H27 -4.09 2.30 3.84; H28 -3.68 0.65 3.31; Co(s) 1.13 0.65 -0.01; Co(s) -0.14 -1.52 0.01; Co(s) -1.39 0.63 -0.03"}, "run_times": ["a search for a fragment's poses with the learned potential PET-MAD (128 atoms): 1,642 s on 16 vCPUs (Intel Xeon).", "relaxations with a learned potential, and not DFT (128 atoms): 42 s on one shared H100.", "rev-vdW-DF2 relaxation of a slab, 5 runs (100 to 128 atoms): 225 to 2,385 s each on 16 vCPUs (AMD EPYC, Intel Xeon).", "rev-vdW-DF2 single point on a slab, with a search for lower electronic states, 3 runs (100 to 128 atoms): 552 to 685 s each on 16 vCPUs (Intel Xeon).", "r²SCAN+rVV10 single point on a slab, with a search for lower electronic states, 2 runs (100 to 128 atoms): 836 to 2,308 s each on 16 vCPUs (Intel Xeon).", "optB88-vdW single point on a slab, with a search for lower electronic states, 2 runs (100 to 128 atoms): 289 to 439 s each on 16 vCPUs (AMD EPYC).", "RPBE single point on a slab, with a search for lower electronic states, 2 runs (100 to 128 atoms): 297 to 315 s each on 16 vCPUs (AMD EPYC).", "rev-vdW-DF2 force constants of an adsorbate by finite differences in the DFT code, 5 runs (128 atoms): 1,908 to 3,759 s each on 16 vCPUs (AMD EPYC, Intel Xeon)."]}